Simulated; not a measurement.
{"formula": "Cs4BiSbCl12", "space_group": "I4_1/amd", "property": "refractive index and optical absorption", "method": {"name": "r²SCAN+rVV10 by independent particles, moved to HSE06's gap, without excitons, local fields, phonons or spin–orbit coupling", "program": "dft", "known_error": "In our tests on 54 crystals with direct gaps over 1.2 eV, it missed the refractive index measured below the gap by 3% on average, while Abbe numbers were about a quarter too high, and absorption near the edge was often only half the measured."}, "notes": ["If p, d or f levels of Bi and Sb form a band edge, spin–orbit coupling mixes them, which can brighten a weak or forbidden transition, though not one that parity forbids.", "The onsets share the error of HSE06's gap. In our tests on 31 oxides and halides of Zn, Cd, Ga, In, Ge, Sn or Sb, HSE06's gap was nearly always narrower than the measured one, by 0.55 eV on average."], "caution": "Some of these results are doubtful; see the notes after them.", "values": {"refractive_index_at_long_wavelengths": 1.91, "electronic_permittivity": 3.66, "refractive_index_at_589_nm": 1.78, "refractive_index_at_589_nm_by_polarisation": {"across c": 1.76, "along c": 1.81}, "birefringence_at_long_wavelengths": 0.025, "birefringence_at_589_nm": 0.043, "abbe_number": null, "onset_of_direct_absorption_at_1_per_μm_eV": 1.41, "onset_above_band_gap_eV": 0.07, "onset_of_direct_absorption_at_10_per_μm_eV": 1.62, "direct_absorption_at_589_nm_per_μm": 0.028, "efficiency_of_an_ideal_solar_cell_0.5_μm_thick_by_direct_absorption_percent": 21.3}, "structure": {"origin_choice": 2, "cell": {"a": 10.331, "c": 20.942}, "sites": [["Cs", "16f", 0.2304, 0, 0], ["Bi", "4a", 0, 0.75, 0.125], ["Sb", "4b", 0, 0.25, 0.375], ["Cl", "8e", 0, 0.25, 0.004], ["Cl", "8e", 0, 0.25, 0.2603], ["Cl", "16h", 0, 0.0119, 0.1302], ["Cl", "16h", 0, 0.0178, 0.3759]], "relaxed_in": "r²SCAN+rVV10", "starting_structure": "a calculated one from the Materials Project"}, "ground_state": {"method": "r²SCAN+rVV10", "program": "dft", "energy_above_hull_meV_per_atom": 0, "magnetic_order": "none"}, "notes_on_the_results": {"notes": ["Every transition is moved up by 0.55 eV, which makes the least direct gap 1.35 eV, as in HSE06. The band gap in HSE06 is 1.33 eV, and without phonons nothing is absorbed between the two. The calculated cell is nearly 8 copies of a smaller one, whose bands it folds together, so the least direct gap here may be an indirect gap of that smaller cell.", "The transition across r²SCAN+rVV10's least direct gap, at Γ in this cell's folded zone, is forbidden or nearly so: its Kane energy 2|p|²/m is under 0.01 eV. No transition at that point up to 3.0 eV higher has a mean Kane energy of 1 eV.", "The polarisations' onsets lie close together: their spread, from where one reaches 1 per μm to where all do, is 0.04 eV.", "Up to 8 eV, the mean ε₂, smoothed by 0.1 eV, has 5 peaks, of which the lowest in energy and the most prominent are 2.0 at 1.7 eV, 0.61 at 2.9 eV, 0.44 at 4.1 eV and 5.5 at 7.1 eV.", "Light of 589 nm lies above the direct gap, so the index there is the real part of a complex one, which we haven't tested and which can change fast with the wavelength. The mean index rises by 0.3343 from 656 to 486 nm, for an Abbe number of 2.3, which doesn't count, since the crystal absorbs at or near those wavelengths.", "Sunlight (AM1.5G) offers 35.2 mA/cm² above the band gap of 1.33 eV, of which a film 500 nm thick on a mirror, with no reflection at its front, absorbs 22.6. With only the radiative loss of a perfect absorber with that gap, a film's efficiency would be 21.3%.", "The remaining notes are on the crystal's structure and ground state.", "The ground state's band edges weren't searched for again with spin–orbit coupling, so its gap with that may be too wide.", "Spin–orbit coupling narrows the gap in r²SCAN+rVV10 little, if at all. In our tests on such compounds of Pb, Bi or Po, that gap was typically 20 to 30% narrower than HSE06's, which may itself be too wide."]}, "run_times": {"this_property": ["HSE06 single point with band energies (36 atoms, 9 k-points, bands at 5 k-points): 47 s on 32 vCPUs (AMD EPYC).", "r²SCAN+rVV10 single point with independent-particle optics (36 atoms, 32 k-points, 344 bands, k·p interpolation between the k-points): 60 s on 16 vCPUs (AMD EPYC).", "r²SCAN+rVV10 single point with independent-particle optics (36 atoms, 32 k-points, 1 k-point for the optics, 57 empty bands): 48 s on 16 vCPUs (AMD EPYC).", "Together these used 54 vCPU-minutes."]}}